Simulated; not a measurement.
{"step": "AlH(CH3)2Cl* + Ti(CH3)Cl2* → Al(CH3)2Cl* + TiH(CH3)Cl2*", "face": "γ-TiAl(110)", "about": "Part of a network of reactions for the thermal atomic layer deposition of TiAl on itself. The slab was cut from the crystal at rev-vdW-DF2's lattice (a = 2.808, c = 4.064 Å), and is 8.4 Å thick, with its lowest 57% of atoms held and Al outermost. Its indices are those of the usual four-atom cell, whose a is √2 times that one. In rev-vdW-DF2 it had the lowest surface energy, by only 1 to 3%, of 8 endings of 5 low-index faces that aren't polar, each in its smallest cell, at chemical potentials midway between those of the film's equilibria with its two neighbouring solids. In rev-vdW-DF2's tests of this slab with Cl, CO and an adatom, a finer k-mesh than the energies' moved an energy of adsorption by up to 0.02 eV (1.3%), a wider cell (where the site was the same) by 0.02 eV (1.4%), and more held layers by 0.09 eV (6.0%), where the percentages are of those energies' mean size. The film is taken to be this form of the crystal, though it may grow in another, or be amorphous. The clean slab has no moment in rev-vdW-DF2, but r²SCAN+rVV10 has a magnetic state that is 5 meV an atom lower, which isn't used.", "method": "Plane-wave PAW DFT in our DFT code. rev-vdW-DF2 made the structures and vibrations, from starts that learned potentials proposed, and r²SCAN+rVV10, optB88-vdW and RPBE are single points on those structures. optB88-vdW is close kin to rev-vdW-DF2, so their agreement shows little, and RPBE has no dispersion, so it binds large fragments too weakly. A star marks what is adsorbed. Each fragment is alone in its cell on a clean face, where a film that grows is crowded and rough. Energies are electronic, with no zero-point energy unless they say so. The slab is Al48Ti36, with its lowest 48 atoms held, in a cell of 1.37 nm² by 25 Å, with a dipole correction. Its k-mesh is 2×2 shifted for structures and 3×3 for energies, which are extrapolated from a Gaussian smearing of 0.2 eV. Each energy had a search for lower electronic states. rev-vdW-DF2's also tested for a magnet, and the other methods have spin only where it found one. Wavenumbers are with the slab held still, so by the reduced mass the stretch of a bond to one of its atoms is too low, by up to about half where that atom is much the lighter. Reactants and products are each at their lowest found, and apart, from runs that aren't among those timed here. For a metal complex that any cycle doses, a whole silane, H2, O2, O3 and N2O, that is only among the forms in which it lands from the gas. Atoms count as bonded within 1.22 times the sum of their covalent radii plus 0.1 Å, and hollows of different stacking aren't told apart.", "search": "The learned potential PET-MAD began 36 scans and 80 guesses with the bonds half made, and refined the lowest, which it also tried at 24 other places. Another learned potential climbed from 32 copies of the lowest tops. A second search began from a low pose of AlH(CH3)2Cl* that DFT had relaxed. DFT tried 3 of the lowest paths, and a lower one may exist. Moves between sites and conformers are taken to be faster than the step. One calculator jumped between all these structures, which is the likely cause of any warning on its trajectory's energy.", "known_errors": ["Against 15 barriers of small molecules on Ru, Rh, Ir and NiAl, derived from measurements (three are those of functionals that match molecular beams, one of them RPBE), the mean absolute error was 0.41 eV (46% of the mean size) in rev-vdW-DF2, 0.50 (55%) in r²SCAN+rVV10, 0.35 (39%) in optB88-vdW and 0.16 (18%) in RPBE. On average rev-vdW-DF2 put the 7 from the gas 0.56 eV (77%) too low, the 5 splittings on the surface 0.29 eV (31%) too low and the 3 recombinations 0.28 eV (22%) too high. In rev-vdW-DF2, 29 differences between them of over 0.2 eV (0.87 on average) were 58% off, and 86% had the right sign. So rev-vdW-DF2 missed our pass mark (0.2 eV and 25%, with differences under 50% off and 85% right in sign). RPBE met it. Trends between faces are barely tested. No measured case had a halogen, a precursor or a large ligand, or was on Mo or a silicide.", "In all 26 whole reactions that were checked against tabulated enthalpies (of metal halides, carbonyls and RuO₄), all four methods put the way from the gaseous precursor to the film too far uphill, by a mean 1.6 to 1.9 eV a molecule (47% to 57% of the mean size). Their spread doesn't show this error, and how it's shared among the steps is unknown.", "A random 162 steps were searched again on PET-MAD alone, about three times as hard and from another seed. In rev-vdW-DF2 its top was over 0.1 eV lower (about 14% of a typical barrier) in 24, and that much higher in 11. Only 10 of the lower ones were converged saddles that lead to the products, and those were at most 0.5 eV lower.", "As a test of the program alone, VASP made r²SCAN+rVV10 single points on the same structures for 1099 steps of smaller fragments without spin. Its barriers differed from our DFT code's by a mean 0.004 eV (0.6% of their mean size), and by at most 0.03."], "outcome": "The top is a saddle that was converged on DFT's forces, with a negative curvature along its mode. DFT relaxations from its two sides gave the structures before and after it. Those could stop at 0.05 eV/Å, so either may be a shelf and no true minimum. It's the highest point of a path of several stages, not all of which DFT followed.", "top_above_the_reactants_eV": {"rev-vdW-DF2": 0.31, "r²SCAN+rVV10": 0.34, "optB88-vdW": 0.26, "RPBE": 0.62, "range": "0.36 eV, 94% of their mean size (0.08 eV without RPBE)"}, "reaction_energy_eV": {"rev-vdW-DF2": -0.48, "r²SCAN+rVV10": -0.48, "optB88-vdW": -0.54, "RPBE": -0.55, "range": "0.07 eV, 14% of their mean size (0.06 eV without RPBE)", "signs": "agree"}, "rates": {"about": "By transition-state theory, at kT/h over the highest in free energy of the top and the two sides, with no tunnelling, diffusion or count of equivalent paths. Where two fragments meet, a constant is per site, and is to be multiplied by both coverages. The adsorbate's atoms vibrate harmonically on a rigid slab, with imaginary modes and those under 50 cm⁻¹ raised to that, which understates the entropy of what is loosely bound.", "°C": [200, 300, 400], "forward": {"rev-vdW-DF2_zero_point_change_to_the_top_eV": 0.02, "rev-vdW-DF2_prefactor_over_the_top_at_300_°C_per_s": "1.0e+12", "log10_rate_constant_per_s": {"rev-vdW-DF2": [8.6, 9.2, 9.6], "r²SCAN+rVV10": [8.2, 8.8, 9.3], "optB88-vdW": [9.0, 9.5, 9.9], "RPBE": [5.3, 6.4, 7.3], "range": [3.7, 3.1, 2.6], "range_without_RPBE": [0.8, 0.7, 0.6]}}, "backward": {"rev-vdW-DF2_zero_point_change_to_the_top_eV": -0.01, "rev-vdW-DF2_prefactor_over_the_top_at_300_°C_per_s": "1.3e+12", "log10_rate_constant_per_s": {"rev-vdW-DF2": [3.8, 5.3, 6.3], "r²SCAN+rVV10": [3.4, 5.0, 6.0], "optB88-vdW": [3.7, 5.1, 6.2], "RPBE": [-0.2, 1.9, 3.5], "range": [4.0, 3.4, 2.8], "range_without_RPBE": [0.4, 0.3, 0.3]}}}, "in_rev-vdW-DF2": {"apart": {"AlH(CH3)2Cl*": "Al to 4 Al and 1 Ti; C to 1 Al (×2); H to 2 Ti", "Ti(CH3)Cl2*": "Ti to 4 Al and 1 Ti; C to 1 Al; Cl to 1 Al (×2)", "Al(CH3)2Cl*": "Al to 4 Al and 1 Ti; C to 1 Al; Cl to 1 Al", "TiH(CH3)Cl2*": "Ti to 4 Al and 1 Ti; C to 1 Al; Cl to 1 Al (×2); H to 1 Al"}, "along_the_path": {"before": {"eV_against_the_top_on_the_structures_mesh": -0.05, "parting_Al1–H11_Å": 1.95, "forming_H11–Ti12_Å": 3.15, "bonded": "Al to 2 Al and 1 Ti; Cl to 1 Al (×3); H to 1 Al and 1 Ti; Ti to 4 Al and 1 Ti; C to 1 Al"}, "top": {"eV_against_the_top_on_the_structures_mesh": 0.0, "parting_Al1–H11_Å": 1.82, "forming_H11–Ti12_Å": 2.61, "bonded": "Al to 1 Al and 1 Ti; Cl to 1 Al (×3); H to 1 Al and 1 Ti; Ti to 4 Al and 1 Ti; C to 1 Al"}, "after": {"eV_against_the_top_on_the_structures_mesh": -0.12, "parting_Al1–H11_Å": 1.92, "forming_H11–Ti12_Å": 1.94, "bonded": "Al to 1 Al and 1 Ti; Cl to 1 Al (×3); H to 1 Al and 1 Ti; Ti to 4 Al and 1 Ti; C to 1 Al"}}, "at_the_top": {"bonds_to_the_slab_Å": {"Al1–Al(s)": [2.81], "Al1–Ti(s)": [2.99], "Cl10–Al(s)": [2.37], "H11–Ti(s)": [1.82], "H11–Al(s)": [1.98], "Ti12–Al(s)": [2.78, 2.86, 3.03, 3.04], "Ti12–Ti(s)": [2.79], "C13–Al(s)": [2.16], "Cl17–Al(s)": [2.32], "Cl18–Al(s)": [2.33]}, "own_bonds_Å": {"Al1–C2": 1.98, "Al1–C6": 2.09, "Al1–Cl10": 2.39, "Al1–H11": 1.82, "Al1–Ti12": 3.12, "C6–Ti12": 2.45, "Ti12–C13": 2.33, "Ti12–Cl17": 2.55, "Ti12–Cl18": 2.5}, "bader_charge_e": -2.22, "bader_charges_e": {"Al1": 2.0, "C2": -0.69, "C6": -0.74, "Cl10": -0.88, "Ti12": 1.21, "C13": -0.69, "Cl17": -0.77, "Cl18": -0.79}, "work_function_eV": {"clean": 4.29, "with_it": 4.35}, "d_band_centre_of_the_bonded_atoms_when_clean_eV": 1.13, "largest_move_of_a_slab_atom_Å": 0.31, "wavenumbers_cm-1": "361i 55 72 79 84 117 128 134 150 154 163 172 184 187 195 206 216 223 245 265 273 277 293 322 339 383 453 563 570 596 637 645 659 679 967 1185 1200 1224 1345 1371 1384 1385 1397 1400 1503 2839 2898 2899 2934 2939 2953 2994 3009 3032", "structure_Å": "Al1 0.00 0.00 1.92; C2 1.23 1.24 2.87; H3 0.92 2.28 2.69; H4 2.30 1.16 2.60; H5 1.17 1.06 3.95; C6 -0.52 -1.58 3.20; H7 -0.39 -0.81 3.99; H8 -1.58 -1.85 3.20; H9 0.04 -2.42 3.64; Cl10 -2.07 1.07 2.46; H11 1.09 -0.68 0.62; Ti12 0.50 -3.06 1.53; C13 1.84 -4.82 2.25; H14 2.92 -4.91 2.46; H15 1.37 -5.81 2.31; H16 1.48 -4.24 3.13; Cl17 2.59 -1.88 2.39; Cl18 -1.28 -4.58 2.39; Ti(s) 0.35 -0.41 -1.01; Al(s) -1.89 1.00 0.10; Al(s) 2.62 -1.81 0.07; Ti(s) 0.41 -3.18 -1.25; Al(s) 2.33 -4.62 0.15; Al(s) -1.71 -4.58 0.10; Al(s) -1.80 -1.85 -0.02"}}, "doubts": ["Some of these results are doubtful; see the notes after them."], "notes_on_the_results": {"doubts": ["AlH(CH3)2Cl* is 0.19 eV higher in rev-vdW-DF2 in the lowest pose found with no bond past the usual limit.", "Ti(CH3)Cl2* has a moment, but r²SCAN+rVV10 would make the whole slab a magnet. So that method ran without spin, and its energy includes rev-vdW-DF2's change with spin, of -0.01 eV.", "Ti(CH3)Cl2* has a moment in RPBE that differs from rev-vdW-DF2's by over 2 μB, so that energy may include the slab's own magnetism."]}, "run_times": ["a search for a fragment's poses with the learned potential PET-MAD (95 atoms): 694 s on 16 vCPUs (AMD EPYC).", "a search for a step's saddles with the learned potential PET-MAD, 2 runs (102 atoms): 3,803 to 5,339 s each on 16 vCPUs (AMD EPYC, Intel Xeon).", "rev-vdW-DF2 search for a saddle and its ends in our DFT code, with the learned potential PET-MAD choosing the steps, 2 runs (102 atoms): 649 to 1,662 s each on 16 vCPUs (AMD EPYC, Intel Xeon).", "rev-vdW-DF2 relaxation of a slab in our DFT code (84 atoms): 24 s on 16 vCPUs (AMD EPYC).", "rev-vdW-DF2 single point on a slab in our DFT code, with a search for lower electronic states, 3 runs (84 to 102 atoms): 22 to 630 s each on 16 vCPUs (AMD EPYC).", "r²SCAN+rVV10 single point on a slab in our DFT code, with a search for lower electronic states, 2 runs (84 to 102 atoms): 85 to 228 s each on 16 vCPUs (AMD EPYC).", "optB88-vdW single point on a slab in our DFT code, with a search for lower electronic states, 2 runs (84 to 102 atoms): 35 to 114 s each on 16 vCPUs (AMD EPYC).", "RPBE single point on a slab in our DFT code, with a search for lower electronic states, 2 runs (84 to 102 atoms): 26 to 60 s each on 16 vCPUs (AMD EPYC, Intel Xeon).", "searches for saddles and their ends with a learned potential, and not DFT (102 atoms): 23 s on one shared H100.", "rev-vdW-DF2 force constants of an adsorbate by finite differences in our DFT code, 3 runs (102 atoms): 534 to 2,444 s each on 16 vCPUs (AMD EPYC, Intel Xeon)."]}